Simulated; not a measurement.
{"formula": "GeHF5", "space_group": "Cc", "property": "refractive index and optical absorption", "method": {"name": "r²SCAN+rVV10 by independent particles, moved to HSE06's gap, without excitons, local fields, phonons or spin–orbit coupling", "program": "dft", "known_error": "In our tests on three crystals of molecules or rare-gas atoms the refractive index was 6 to 9% too high, partly because their relaxed cells are denser than the measured ones."}, "notes": ["The onsets rest on HSE06's gap, which is too narrow in such crystals, and leave out excitons, which lower a real edge and so take back much of that error, or reverse it. In our two tests, that gap lay 0.3 and 0.4 eV above the measured edge of absorption.", "The remaining notes are on the crystal's structure and ground state.", "In a crystal of molecules, the gap in r²SCAN+rVV10 was typically 35 to 45% narrower than by G₀W₀ in our tests."], "values": {"refractive_index_at_long_wavelengths": 1.37, "electronic_permittivity": 1.87, "refractive_index_at_589_nm": 1.37, "refractive_index_at_589_nm_by_polarisation": {"perpendicular to the bc plane": 1.36, "along b": 1.37, "along c": 1.39}, "birefringence_at_long_wavelengths": 0.022, "birefringence_at_589_nm": 0.022, "abbe_number": 94, "onset_of_direct_absorption_at_1_per_μm_eV": 8.32, "onset_above_band_gap_eV": 0.39, "onset_of_direct_absorption_at_10_per_μm_eV": 8.74, "direct_absorption_at_589_nm_per_μm": 0, "efficiency_of_an_ideal_solar_cell_0.5_μm_thick_by_direct_absorption_percent": 0.0}, "structure": {"cell": {"a": 7.904, "b": 12.542, "c": 4.282, "beta": 118.68}, "sites": [["Ge", "4a", 0, 0.1501, 0], ["H", "4a", 0.0001, 0.4889, 0.3051], ["F", "4a", 0.0024, 0.4511, 0.5036], ["F", "4a", 0.1314, 0.2315, 0.8852], ["F", "4a", 0.152, 0.0754, 0.3527], ["F", "4a", 0.3583, 0.4279, 0.1483], ["F", "4a", 0.3591, 0.2761, 0.6133]], "relaxed_in": "r²SCAN+rVV10", "starting_structure": "a calculated one from the Alexandria database"}, "ground_state": {"method": "r²SCAN+rVV10", "program": "dft", "energy_above_hull_meV_per_atom": 41, "magnetic_order": "none"}, "notes_on_the_results": {"notes": ["Every transition is moved up by 1.69 eV, which makes the least direct gap 7.94 eV, as in HSE06. That is also its band gap.", "The transition across r²SCAN+rVV10's least direct gap, at Γ, is forbidden or nearly so: its Kane energy 2|p|²/m is under 0.01 eV. The first transition at that point whose mean Kane energy is 1 eV or more lies 0.34 eV higher.", "Direct absorption that is under 1 per μm, but can still matter in a thick piece, begins at the least direct gap of 7.94 eV.", "Some polarisation reaches 1 per μm at 8.28 eV, and at 8.55 eV all of them do, a spread of 0.27 eV. The first polarisation lies at 48° from a and the last along b, 90° apart.", "Up to 15 eV, the mean ε₂, smoothed by 0.1 eV, has peaks of 1.0 at 10.4 eV, 1.1 at 12.8 eV and 1.6 at 14.7 eV."]}, "run_times": {"this_property": ["HSE06 single point with band energies (14 atoms, 45 k-points, bands at 6 k-points): 24 s on 16 vCPUs (Intel Xeon).", "r²SCAN+rVV10 single point with independent-particle optics (14 atoms, 96 k-points, 48-point k-mesh for the optics, 94 bands, k·p interpolation between the k-points): 71 s on 4 vCPUs (Intel Xeon).", "r²SCAN+rVV10 single point with independent-particle optics (14 atoms, 96 k-points, 1 k-point for the optics, 29 empty bands): 43 s on 4 vCPUs (Intel Xeon).", "Together these used 14 vCPU-minutes."]}}